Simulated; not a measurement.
{"fragment": "N2H4", "formula": "H4N2", "covered_by": "O*, 10 in the cell, or 9.8 a nm²", "face": "Ru(0001)", "about": "Part of a network of reactions for the thermal atomic layer deposition of Ru on itself. The slab was cut from the crystal at rev-vdW-DF2's lattice (a = 2.711, c = 4.276 Å), and is 6.4 Å thick, with its lowest 50% of atoms held. In rev-vdW-DF2's tests of this slab with Cl, CO and an adatom, a finer k-mesh than the energies' moved an energy of adsorption by up to 0.01 eV (0.5%), a wider cell (where the site was the same) by 0.01 eV (0.6%), and more held layers by 0.07 eV (3.3%), where the percentages are of those energies' mean size.", "method": "Plane-wave PAW DFT in our DFT code. rev-vdW-DF2 made the structures and vibrations, from starts that learned potentials proposed, and r²SCAN+rVV10, optB88-vdW and RPBE are single points on those structures. optB88-vdW is close kin to rev-vdW-DF2, so their agreement shows little. RPBE has no dispersion, so it binds large fragments too weakly, to the slab and to each other. A star marks what is adsorbed. Energies are electronic, with no zero-point energy unless they say so. PET-MAD ran with D3 dispersion. The slab is Ru64, with its lowest 32 atoms held, in a cell of 1.02 nm² by 22.5 Å, with a dipole correction. Its k-mesh is 2×2 shifted for structures and 3×3 shifted for energies, which are extrapolated from a Gaussian smearing of 0.2 eV. Each energy had a search for lower electronic states. rev-vdW-DF2's also tested for a magnet, and the other methods have spin only where it found one. In a bond or a structure the slab's atoms are marked (s) and the layer's (l), and z is from the slab's highest atom under the layer alone. Atoms count as bonded within 1.22 times the sum of their covalent radii plus 0.1 Å, and hollows of different stacking aren't told apart. Wavenumbers are with the slab held still, so by the reduced mass the stretch of a bond to one of its atoms is too low, by up to about half where that atom is much the lighter. The layer is held still too, so the stretch of a heavy atom's bond to one of its light atoms can be several times too low. The layer's copies are spectators, and whatever the equation names is added to them. Every structure has that same count, which stay whole on the slab but are arranged anew, and its energy is taken against the layer alone, as its own search arranged it, which needn't be the lowest way. What is added can squeeze the spectators into the rest of a small cell, which can cost more than on a wide face at this coverage. Only a metal atom that is added, bare or in a complex, may bond to spectators, and not if one of its ligands is their like. Any other bond to one counts as another species, and so as another step. Whether such a layer would form, or last at a process's temperature, isn't tested here.", "the_layer_alone_in_rev-vdW-DF2": {"copies_by_their_bonds": {"O to 3 Ru": 10}}, "known_errors": ["Against 9 binding energies of H, O and small molecules on Ru, Rh and Ir, derived from measurements, the mean absolute error was 0.33 eV (29% of the mean size) in rev-vdW-DF2, 0.49 (43%) in r²SCAN+rVV10, 0.33 (29%) in optB88-vdW and 0.29 (25%) in RPBE. In rev-vdW-DF2, all of them were too strong. RPBE's error is mostly that of NH₃ and two alkanes, which it binds too weakly or not at all. In rev-vdW-DF2, 7 differences between them of over 0.2 eV (0.61 on average) were 25% off, and 100% had the right sign. So rev-vdW-DF2 missed our pass mark (0.2 eV and 25%, with differences under 50% off and 85% right in sign). Trends between faces are barely tested. No measured case had a halogen, a precursor or a large ligand, or was on Mo or a compound.", "That check is of clean faces. Among spectators only two values were checked, water's binding among O on Ru and CO's barrier to burning among O on Rh (with 0.44 of a layer, against the measured 0.5), and the mean absolute error was 0.18 eV (20% of the mean size) in rev-vdW-DF2, 0.33 (37%) in r²SCAN+rVV10, 0.18 (21%) in optB88-vdW and 0.27 (30%) in RPBE. These are too few for a pass.", "A lower arrangement may exist. A fragment that is no step's reactant has seldom had such a start.", "Of 161 random states and tops on covered faces, a search twice as long from another seed found one lower by over 0.1 eV for 29 (18%), by 1.12 eV at most, and only a higher one for 25. It found one for 1 of the 2 that had none.", "In 14 random cases with no spin in the narrower cells, VASP's r²SCAN+rVV10 gave the saddles' heights over their two ends within 0.008 eV of this program's on average (1.0% of their mean size), and 0.04 eV at worst."], "search": "The learned potential PET-MAD relaxed 72 starts, and then 32 changes to the lowest. Another learned potential relaxed the lowest again. DFT relaxed 4 of the proposed structures.", "reaction": "N2H4(g) → N2H4*", "its_energy_eV": {"covered": {"rev-vdW-DF2": -1.99, "r²SCAN+rVV10": -2.27, "optB88-vdW": -1.98, "RPBE": -0.92, "range": "1.35 eV, 75% of their mean size (0.29 eV without RPBE)", "signs": "agree"}, "clean": {"rev-vdW-DF2": -1.74, "r²SCAN+rVV10": -1.91, "optB88-vdW": -1.68, "RPBE": -0.78}}, "rise_from_the_clean_face_eV": {"rev-vdW-DF2": -0.26, "r²SCAN+rVV10": -0.36, "optB88-vdW": -0.3, "RPBE": -0.14, "range": "0.22 eV, 83% of their mean size (0.10 eV without RPBE)", "signs": "agree"}, "in_rev-vdW-DF2": {"bonded": "N to 1 Ru (×2)", "bonded_on_the_clean_face": "N to 1 Ru (×2)", "bonds_to_the_slab_Å": {"N1–Ru(s)": [2.21], "N4–Ru(s)": [2.2]}, "own_bonds_Å": {"N1–H2": 1.03, "N1–H3": 1.03, "N1–N4": 1.47, "N4–H5": 1.03, "N4–H6": 1.03}, "bader_charge_e": 0.31, "bader_charges_e": {"N1": -0.68, "H2": 0.41, "H3": 0.43, "N4": -0.69, "H5": 0.41, "H6": 0.44}, "work_function_eV": {"the_layer_alone": 6.38, "with_it": 4.88}, "wavenumbers_cm-1": "135 162 176 332 432 557 587 883 1101 1111 1139 1356 1547 1567 3245 3278 3358 3372", "to_the_nearest_spectators_Å": ["H6–O(l) 2.21", "H3–O(l) 2.35", "N4–O(l) 3.22"], "structure_Å": "N1 0.00 0.00 1.99; H2 0.82 -0.03 2.61; H3 -0.71 -0.66 2.34; N4 -0.59 1.35 1.98; H5 -1.41 1.39 2.59; H6 0.13 2.02 2.30; Ru(s) 0.37 -0.49 -0.13; Ru(s) -0.97 1.78 -0.14; O(l) 1.69 3.25 1.34; O(l) -2.25 -2.02 1.19; O(l) -3.54 0.33 1.22"}, "run_times": ["a search for a fragment's layers with the learned potential PET-MAD (82 atoms): 707 s on 16 vCPUs (AMD EPYC).", "anneals by molecular dynamics, and relaxations with a learned potential, and not DFT (74 atoms): 107 s on one shared H100.", "relaxations with a learned potential, and not DFT, 2 runs (74 to 80 atoms): 1 s each on one shared H100.", "rev-vdW-DF2 relaxation of a slab in our DFT code, 8 runs (74 to 80 atoms): 36 to 358 s each on 16 vCPUs (AMD EPYC, Intel Xeon).", "rev-vdW-DF2 single point on a slab in our DFT code, with a search for lower electronic states, 4 runs (74 to 80 atoms): 18 to 438 s each on 16 vCPUs (AMD EPYC, Intel Xeon).", "a search for a fragment's poses with the learned potential PET-MAD (70 atoms): 143 s on 16 vCPUs (AMD EPYC).", "a search for a fragment's poses among spectators with the learned potential PET-MAD (80 atoms): 326 s on 16 vCPUs (AMD EPYC).", "r²SCAN+rVV10 single point on a slab in our DFT code, with a search for lower electronic states, 2 runs (74 to 80 atoms): 125 to 441 s each on 16 vCPUs (AMD EPYC, Intel Xeon).", "optB88-vdW single point on a slab in our DFT code, with a search for lower electronic states, 2 runs (74 to 80 atoms): 40 to 95 s each on 16 vCPUs (AMD EPYC, Intel Xeon).", "RPBE single point on a slab in our DFT code, with a search for lower electronic states, 2 runs (74 to 80 atoms): 33 to 71 s each on 16 vCPUs (AMD EPYC).", "rev-vdW-DF2 force constants of an adsorbate by finite differences in our DFT code (80 atoms): 641 s on 16 vCPUs (Intel Xeon)."]}